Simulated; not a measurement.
{"formula": "FeB4", "space_group": "P6_3/mmc", "property": "magnetic ground state among collinear orders", "method": {"name": "r²SCAN", "program": "dft", "known_error": "On metals of V to Ni other than oxides and halides in our tests, it told rightly whether a magnet has a net moment or is an antiferromagnet in 82 of 96, made strong magnets' net moments 14% too large on average, and gave moments to 13 of 22 that have no magnetic order. Its competing phases and elements may have used any of our builds. Put on one zero, their energies agreed within 0.13 meV per atom in nine of ten, but about one magnetic run in fifty ended in another state."}, "notes": ["The moments are spins alone, and a site's is that within a sphere whose radius is about 0.4 of its atom's shortest bond.", "A label such as B2 counts that element's sites, in the structure's order.", "Moments that are too large can reverse the polarisation's sign, as they do in iron.", "r²SCAN puts the magnetic metals Cr, Fe and Co too low in energy beside many of their compounds, so one that has been made can seem unstable, most of all where that element is among its competing phases.", "In our tests r²SCAN made most magnetic metals' net moments too large, a few by over half. A weak moment can be several times too large, and even a large one may not be real."], "caution": "Some of these results are doubtful; see the notes after them.", "structure": {"cell": {"a": 2.868, "c": 10.037}, "sites": [["Fe", "2c", "1/3", "2/3", 0.25], ["B", "4f", "1/3", "2/3", 0.0437], ["B", "4f", "1/3", "2/3", 0.6246]], "relaxed_in": "r²SCAN", "starting_structure": "a calculated one from the Open Quantum Materials Database"}, "values": {"magnetic_order": "ferromagnetic", "kind_of_order_is_decided_in_this_method": true, "net_moment_μB_per_formula_unit": 1.1, "magnetisation_T": 0.36, "site_moments_μB": {"Fe": 1.23, "B2": -0.03}, "spin_polarisation_at_fermi_level_percent": -35, "list_of_orders": [{"order": "parallel spins", "energy_meV_per_magnetic_atom": 0}, {"order": "spins opposed in none of the Fe–Fe pairs at 2.87 Å, none at 4.97 Å and half at 5.28 Å", "energy_meV_per_magnetic_atom": 9.9}, {"order": "spins opposed in none of the Fe–Fe pairs at 2.87 Å, none at 4.97 Å and all at 5.28 Å", "energy_meV_per_magnetic_atom": 22}, {"order": "spins opposed in 2/3 of the Fe–Fe pairs at 2.87 Å, 2/3 at 4.97 Å and 2/3 at 5.28 Å", "energy_meV_per_magnetic_atom": 50}]}, "ground_state": {"method": "r²SCAN", "program": "dft", "energy_above_hull_meV_per_atom": 52}, "notes_on_the_results": {"notes": ["By their coarse meshes of k-points, the list's energies can be several meV off.", "The polarisation is averaged over about 0.1 eV, and is negative since it favours the minority spin.", "Another structure of this formula, a measured one (COD 1512396) in space group Pnnm, lies 38 meV per atom below the crystal.", "This is the lowest state found from 13 collinear starts. The list's distances and energies, per Fe, are from rougher runs with fewer k-points, on the structure relaxed from parallel spins. With the two compared states relaxed and with the full k-points, the best other state lies 8.9 meV per Fe higher. The list leaves out further states, from +57 up."]}}